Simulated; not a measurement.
{"formula": "FePd5Au2", "space_group": "I4/mmm", "property": "relaxed structure and formation energy", "method": {"name": "r²SCAN", "program": "dft", "known_error": "On magnetic metals in our tests, it missed measured formation enthalpies by 0.08 eV per atom and volumes by 2% on average. Its competing phases and elements may have used any of our builds. Put on one zero, their energies agreed within 0.13 meV per atom in nine of ten, but about one magnetic run in fifty ended in another state."}, "notes": ["A learned potential took the relaxation's first steps, and DFT finished it. No distortion of lower symmetry was looked for, except any that an order of spins or orbitals brings, so the crystal may be unstable against one.", "The values with spin–orbit coupling rest on a further run, with no atom moved and the spins started along c. All the others leave it out.", "The hull is built from a list of measured and predicted phases of these elements, in the same method. Most of those were relaxed by a learned potential and then loosely by DFT, which in a few left the potential's cell as it was.", "In our tests the cohesive energies of 22 transition metals missed by 0.4 eV per atom on average, and a compound carries its elements' errors in proportion.", "The states at the Fermi level are averaged over about 0.1 eV.", "A label such as Pd1 counts that element's sites, in the structure's order.", "The formation energy is relative to ferromagnetic bcc Fe, fcc Pd (ferromagnetic in r²SCAN, unlike the real metal; the moments lower that metal by about 10 meV per Pd atom) and fcc Au.", "Our list of phases has no other structure of this formula, so none was compared.", "r²SCAN puts the magnetic metals Cr, Fe and Co too low in energy beside many of their compounds, so one that has been made can seem unstable, most of all where that element is among its competing phases. In our tests, the formation energies of CoSb, Co₂P, Zr₂Co, HfCo₂, FeGe, FeSi and Cr₃Si lay about 0.1 to 0.2 eV per atom above measured ones, but those of Pt's alloys with Cr or Fe (CrPt₃, FePt, FePt₃ and Fe₃Pt) lay about as far below.", "r²SCAN can give a metal moments that are too large, or that the real one lacks, and can choose the wrong order."], "structure": {"cell": {"a": 5.627, "c": 7.74}, "sites": [["Fe", "2a", 0, 0, 0], ["Pd", "2b", 0, 0, 0.5], ["Pd", "8f", 0.25, 0.25, 0.25], ["Au", "4c", 0, 0.5, 0]], "relaxed_in": "r²SCAN", "before_relaxation": {"source": "a calculated one from the Alexandria database", "space_group": "I4/mmm", "cell": {"a": 5.679, "c": 7.826}, "sites": [["Fe", "2a", 0, 0, 0], ["Pd", "2b", 0, 0, 0.5], ["Pd", "8f", 0.25, 0.25, 0.25], ["Au", "4c", 0, 0.5, 0]]}}, "values": {"formation_energy_eV_per_atom": -0.09, "energy_above_hull_meV_per_atom": 48, "cohesive_energy_eV_per_atom": 4.09, "band_gap_eV": 0.0, "states_at_fermi_level_per_eV_per_atom": 0.68, "unenhanced_sommerfeld_coefficient_mJ_per_K2_per_mol_of_atoms": 1.6, "density_g_per_cm3": 13.31, "volume_Å3_per_atom": 15.31, "magnetic_order": "ferromagnetic", "kind_of_order_is_decided_in_this_method": true, "net_moment_μB_per_formula_unit": 4.64, "formation_energy_with_spin_orbit_eV_per_atom": -0.099, "band_gap_with_spin_orbit_eV": 0.0, "states_at_fermi_level_with_spin_orbit_per_eV_per_atom": 0.7, "dimensions_of_bonding": 3, "is_polar": false, "nearest_neighbours_Å": {"Fe–Pd": 2.78, "Pd–Au": 2.78, "Pd–Pd": 2.78}, "neighbours": {"Fe": "8 Pd at 2.78 Å and 4 Au at 2.81 Å [cuboctahedron]", "Pd1": "8 Pd at 2.78 Å and 4 Au at 2.81 Å [cuboctahedron]", "Pd2": "2 Fe at 2.78 Å, 6 Pd (2 at 2.78 and 4 at 2.81 Å) and 4 Au at 2.78 Å [cuboctahedron]", "Au": "10 Pd (8 at 2.78 and 2 at 2.81 Å) and 2 Fe at 2.81 Å [cuboctahedron]"}, "shortest_distances_of_other_pairs_Å": {"Au–Au": 3.87}, "lowest_mixture_of_other_formulas": [{"formula": "Fe2Pd7", "space_group": "Fmmm", "share_of_atoms": 0.45, "formation_energy_eV_per_atom": -0.157, "structure_is_by_analogy": true}, {"formula": "PdAu", "space_group": "I4_1/amd", "share_of_atoms": 0.35, "formation_energy_eV_per_atom": -0.111, "structure_is_from": "our own calculations"}, {"formula": "FePd4Au3", "space_group": "P4/mmm", "share_of_atoms": 0.2, "formation_energy_eV_per_atom": -0.139, "structure_is_by_analogy": true}], "energy_above_that_mixture_meV_per_atom": 48}, "run_times": {"relaxation_and_ground_state": ["The learned potential PET-OMat, first guess at the structure, which DFT may not use (8 atoms): 7 s on 4 vCPUs (AMD EPYC).", "r²SCAN single point, 4 runs (8 atoms, spin-polarised): from 18 s (75 k-points) to 35 s (8×8×8 k-mesh, light settings) on 4 vCPUs (AMD EPYC), summing to 1.8 min.", "r²SCAN single point (8 atoms, 10×10×10 k-mesh, spin-polarised): 28 s on 16 vCPUs (AMD EPYC).", "r²SCAN relaxation (8 atoms, 7×7×7 k-mesh, spin-polarised, 6 steps): 56 s on 16 vCPUs (AMD EPYC).", "r²SCAN single point, 3 runs: from 7 s (8 atoms, 7×7×7 k-mesh, light settings) to 27 s (16 atoms, 192 k-points, spin-polarised, light settings) on 4 vCPUs (AMD EPYC), summing to 60 s.", "r²SCAN single point, 4 runs (spin-polarised): from 26 s (16 atoms, 192 k-points, light settings) to 61 s (32 atoms, 128 k-points, light settings) on 16 vCPUs (AMD EPYC), summing to 2.5 min.", "r²SCAN relaxation, 3 runs (spin-polarised): from 15 s (8 atoms, 9×9×9 k-mesh, 5 steps) to 21 s (16 atoms, 150 k-points, 5 steps) on 16 vCPUs (AMD EPYC), summing to 55 s.", "r²SCAN single point with band energies (8 atoms, 10×10×10 k-mesh, bands at 163 k-points, spin-polarised): 21 s on 16 vCPUs (AMD EPYC).", "r²SCAN single point with density of states (8 atoms, 6×6×6 k-mesh, 12×12×12 k-mesh for the density of states, spin-polarised): 17 s on 16 vCPUs (AMD EPYC).", "r²SCAN+SOC single point with density of states (8 atoms, 6×6×6 k-mesh, 12×12×12 k-mesh for the density of states): 98 s on 16 vCPUs (AMD EPYC).", "Together these used 2.1 vCPU-hours."]}}